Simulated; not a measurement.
{"formula": "Rb5Pu3O12", "space_group": "P-62m", "property": "Bader charges", "method": {"name": "r²SCAN+U (U = 1 eV on Pu), with Bader's analysis of the density", "program": "our DFT code", "known_error": "In our tests on over 100 crystals, our DFT code's and VASP's mean charges of an element differed by 0.01 e in the median, and by about 0.3 e at most, in perchlorates, where our DFT code's match a calculation with all the electrons."}, "notes": ["Sites are numbered by element in the order of the structure's list, and are given only where an element's atoms differ by 0.05 e or more.", "A Bader charge is not an oxidation state: in a salt it's usually smaller, and in an alloy it also counts how the atoms share the space.", "Our own script averages the atoms' charges, and gives any maximum of the density on a bond between two like atoms of a non-metal or metalloid to those atoms.", "Electrons between the atoms, as in an electride, count as an atom's unless the density has a maximum there.", "The values leave out spin–orbit coupling.", "The remaining notes are on the crystal's structure and ground state.", "r²SCAN+U can choose the wrong magnetic order, or give one to a crystal that really has none."], "caution": "The crystal's structure or ground state is in some doubt; see the notes after the results.", "structure": {"cell": {"a": 11.193, "c": 3.482}, "sites": [["Rb", "2c", "1/3", "2/3", 0], ["Rb", "3f", 0.2811, 0, 0], ["Pu", "3g", 0.658, 0, 0.5], ["O", "3f", 0.5398, 0, 0], ["O", "3f", 0.7748, 0, 0], ["O", "6k", 0.1909, 0.7575, 0.5]], "relaxed_in": "r²SCAN+U (U = 1 eV on Pu)", "starting_structure": "a calculated one from the Alexandria database"}, "values": {"mean_charges_e": {"Rb": 0.87, "Pu": 2.67, "O": -1.03}, "charges_of_unlike_sites_e": {"O1": -1.1, "O2": -1.09, "O3": -0.97}, "mean_basin_volumes_Å3": {"Rb": 24.6, "Pu": 14.7, "O": 16.4}}, "ground_state": {"method": "r²SCAN+U", "program": "our DFT code", "energy_above_hull_meV_per_atom": 22, "magnetic_order": "ferromagnetic", "kind_of_order_is_decided_in_this_method": false}, "notes_on_the_results": {"notes": ["The basins leave out 4% of the cell, where the density is under 0.001 electrons per bohr³.", "The remaining notes are on the crystal's structure and ground state.", "The ground state's moments on plutonium are the spins alone, without the orbital moments that spin–orbit coupling brings. The real moments on plutonium, and their order, may be quite different, or they may vanish.", "The magnetic order is undecided, since the lowest states are too close to rank with confidence.", "The crystal comes out as a metal with its U, which suits insulators: a U favours moments, and an order of charges or orbitals that would open a gap can be missed."]}, "run_times": {"this_property": ["Our DFT code, r²SCAN+U single point with Bader charges (20 atoms, 504 k-points, spin-polarised): 2.2 min on 16 vCPUs (Intel Xeon)."]}}